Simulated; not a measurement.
{"formula": "Na2S", "space_group": "Fm-3m", "property": "the elastic constants, and the bulk, shear and Young's moduli", "method": {"name": "small strains, starting from the crystal as relaxed in vdW-DF2", "program": "VASP 6.6.1", "run_in": "vdW-DF2", "as_run": ["VASP strained the relaxed crystal, in vdW-DF2."], "in_general": "The cell is strained slightly along each independent direction, its atoms are relaxed, and the elastic constants are read from the stresses, in the ground state's own method and magnetic order. The moduli are Hill's means for a dense polycrystal at 0 K. They say how a perfect crystal gives at first, and nothing of when it yields or breaks. Our DFT code, VASP or ABINIT gives the forces and stresses, and our own scripts fit the constants to them. Outside our DFT code they also relax the atoms, and they correct VASP's stress for its cutoff."}, "notes": ["VASP strained the relaxed crystal, in vdW-DF2."], "values": {"bulk_modulus_in_GPa": 28, "shear_modulus_in_GPa": 18, "Young's_modulus_in_GPa": 46}, "structure": {"cell": {"a": 6.585}, "sites": [["Na", "8c", 0.25, 0.25, 0.25], ["S", "4a", 0, 0, 0]], "relaxed_in": "vdW-DF2", "starting_structure": "a measured one from the Crystallography Open Database"}, "notes_on_the_results": {"notes": ["Elastic constants in GPa (atoms relaxed under strains of about 1%): C₁₁ = 54.1, C₁₂ = 15.6, C₄₄ = 18.0.", "A polycrystal, by Hill's mean: bulk modulus 28.4 GPa, shear modulus 18.5 GPa, Young's modulus 45.6 GPa, Poisson's ratio 0.23."]}, "run_times": {"this_calculation": ["The learned potential PET-OMat, finite-difference Hessian to precondition DFT's relaxation, 2 runs (3 atoms): 9 to 10 s each on 4 vCPUs (AMD EPYC).", "VASP, vdW-DF2 relaxation in a fixed cell for the elastic constants, 2 runs (3 atoms, 7×7×7 k-mesh, 2 steps): 30 to 40 s each on 16 vCPUs (Intel Xeon).", "Together these used 20 vCPU-minutes."]}}